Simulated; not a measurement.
{"formula": "Cs4NaAg3F12", "space_group": "I4/mmm", "property": "refractive index and optical absorption", "method": {"name": "r²SCAN by independent particles, moved to HSE06's gap, without excitons, local fields, phonons or spin–orbit coupling", "program": "dft", "known_error": "We have no test on magnets, and in our tests on 54 other crystals with direct gaps over 1.2 eV, it missed the refractive index measured below the gap by 3% on average."}, "notes": ["The onsets share the error of HSE06's gap. We have no test on such magnets, and in our tests on 44 magnetic insulators of 3d metals HSE06 missed the measured gap by 0.7 eV on average.", "The remaining notes are on the crystal's structure and ground state.", "r²SCAN can choose the wrong magnetic order, or give one to a crystal that really has none."], "caution": "Some of these results are doubtful; see the notes after them.", "values": {"refractive_index_at_long_wavelengths": 2.21, "electronic_permittivity": 4.88, "refractive_index_at_589_nm": 3.49, "refractive_index_at_589_nm_by_polarisation": {"across c": 2.74, "along c": 4.99}, "birefringence_at_long_wavelengths": 0.073, "birefringence_at_589_nm": 2.251, "abbe_number": null, "onset_of_direct_absorption_at_1_per_μm_eV": 1.78, "onset_above_band_gap_eV": 0.24, "onset_of_direct_absorption_at_10_per_μm_eV": 1.87, "direct_absorption_at_589_nm_per_μm": 37, "efficiency_of_an_ideal_solar_cell_0.5_μm_thick_by_direct_absorption_percent": 24.0}, "structure": {"cell": {"a": 8.987, "c": 8.669}, "sites": [["Cs", "8f", 0.25, 0.25, 0.25], ["Na", "2a", 0, 0, 0], ["Ag", "2b", 0, 0, 0.5], ["Ag", "4c", 0, 0.5, 0], ["F", "4d", 0, 0.5, 0.25], ["F", "4e", 0, 0, 0.2587], ["F", "8i", 0.2689, 0, 0], ["F", "8j", 0.2637, 0.5, 0]], "relaxed_in": "r²SCAN", "starting_structure": "a calculated one from the Alexandria database"}, "ground_state": {"method": "r²SCAN", "program": "dft", "energy_above_hull_meV_per_atom": 0, "magnetic_order": "antiferromagnetic"}, "notes_on_the_results": {"notes": ["Every transition is moved up by 1.11 eV, which makes the least direct gap 1.55 eV, as in HSE06. That is also its band gap. The calculated cell, of 40 atoms, is nearly 8 copies of a smaller one, whose bands it folds together, so the least direct gap here may be an indirect gap of that smaller cell.", "The transition across r²SCAN's least direct gap is forbidden or nearly so: its Kane energy 2|p|²/m is under 0.01 eV. The first transition at that point whose mean Kane energy is 1 eV or more lies 0.66 eV higher.", "Some polarisation reaches 1 per μm at 1.78 eV, and at 1.97 eV all of them do, a spread of 0.18 eV. By axis, it is first reached at 1.78 eV across c and 1.97 eV along c.", "Up to 9 eV, the mean ε₂, smoothed by 0.1 eV, has peaks of 14 at 2.2 eV and 1.8 at 5.1 eV.", "Light of 589 nm lies above the direct gap, so the index there is the real part of a complex one, which we haven't tested and which can change fast with the wavelength. The mean index doesn't rise from 656 nm to 486, where it is 3.79 and 0.89, so it has no Abbe number.", "The mean indices, the absorption, its onsets and the efficiency are from n and k averaged over the three principal polarisations, whose permittivities are the eigenvalues of the complex tensor. The electronic permittivity is the mean of those eigenvalues in the static limit, and so needn't be the mean index squared. At 589 nm the three polarisations have indices of 2.74, 2.74 and 4.99, and coefficients 4πk/λ of 46, 46 and 18 per μm. Where the polarisations differ much, a real film or powder can be far from their mean, depending on its grains' size and orientation.", "Sunlight (AM1.5G) offers 27.3 mA/cm² above the band gap of 1.55 eV, of which a film 500 nm thick on a mirror, with no reflection at its front, absorbs 20.9. With only the radiative loss of a perfect absorber with that gap, a film's efficiency would be 24.0%. That is as uncertain as the absorption near the edge.", "The shift exceeds the gap that it corrects, so the strength of the absorption near the edge is uncertain. Where that absorption is strong, the index is uncertain too, even at long wavelengths. In a magnet one shift for all transitions is crude, and those within an ion's own shell, which colour many such crystals, are missing.", "The remaining notes are on the crystal's structure and ground state.", "The crystal's relaxation began in space group Im-3m with 20 atoms in the primitive cell, and didn't keep that symmetry.", "Against the structure on which the magnetic orders were first compared, the lowest one's relaxation strains the crystal by up to 2.1% and shifts atoms by up to 0.12 Å.", "Without a U, the gap in r²SCAN of a compound with moments on an open d shell can be several times too narrow."]}, "run_times": {"this_property": ["HSE06 single point with band energies (40 atoms, 8 k-points, bands at 3 k-points, spin-polarised): 58 s on 32 vCPUs (Intel Xeon).", "r²SCAN single point with independent-particle optics (40 atoms, 54 k-points, 325 bands, k·p interpolation between the k-points, spin-polarised): 3.3 min on 16 vCPUs (Intel Xeon).", "r²SCAN single point with independent-particle optics (40 atoms, 54 k-points, 1 k-point for the optics, 47 empty bands, spin-polarised): 86 s on 16 vCPUs (Intel Xeon).", "Together these used 1.8 vCPU-hours."]}}